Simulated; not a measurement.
{"formula": "YBiO4", "space_group": "P2/c", "property": "Seebeck coefficient against doping and temperature", "of": {"carriers": "electrons"}, "method": {"name": "Boltzmann equation at a constant relaxation time, on HSE06's bands with spin–orbit coupling, as our own script fitted them to its levels and r²SCAN's", "program": "The DFT code and BoltzTraP2 26.3.1", "known_error": "In our only tests with gaps over 1 eV in r²SCAN, on three oxides and TiCoSb, whose gaps reach 2.2 eV, it fell short of all 14 measured coefficients, typically by a third."}, "notes": ["BoltzTraP2 interpolated the bands from 194 k-points that symmetry leaves distinct, and misses further points near the edges by about 1 meV.", "Each mass is that of one parabolic band with as many electrons and the same conductivity or Seebeck coefficient.", "The values without an axis are for grains of all orientations side by side. In so low a symmetry the axes are the conductivity's principal ones, which are found anew at each doping and temperature.", "While one sign of carrier conducts, the coefficient depends on how the relaxation time changes with energy, and not on its length. The second set of values has scattering in proportion to the density of states, which in doped crystals missed measurements by more, nearly always falling short, and sometimes had the wrong sign.", "The highest power factor is sought among the dopings of 10¹⁷ to 10²¹ per cm³ that give the coefficient the carriers' own sign, and leave the Fermi level within 0.5 eV of the gap.", "Doping only moves the Fermi level in the static crystal's bands, which is crude at 10²¹ per cm³. Phonon drag and polarons are left out, and whether the crystal can be so doped or so heated isn't calculated.", "The remaining notes are on the crystal's structure and ground state.", "The gap in r²SCAN is typically 20 to 30% too narrow, by our tests."], "caution": "Some of these results are doubtful; see the notes after them.", "values": {"net_doping_per_cm3": [1e+18, 1e+19, 1e+20, 1e+21], "seebeck_coefficient_microvolt_per_K": {"300 K": [-382, -194, -61, null], "600 K": [-475, -281, -113, null], "900 K": [-531, -335, -155, null]}, "seebeck_coefficient_with_scattering_by_density_of_states_microvolt_per_K": {"300 K": [-330, -148, -34, null], "600 K": [-420, -228, -70, null], "900 K": [-473, -277, -103, null]}, "seebeck_coefficient_by_axis_microvolt_per_K": {"best conducting": {"300 K": [-383, -194, -61, null], "600 K": [-476, -281, -114, null], "900 K": [-531, -335, -155, null]}, "second": {"300 K": [-382, -194, -61, null], "600 K": [-475, -281, -114, null], "900 K": [-532, -335, -156, null]}, "third": {"300 K": [-382, -193, -60, null], "600 K": [-474, -280, -112, null], "900 K": [-530, -334, -154, null]}}, "conductivity_over_relaxation_time_1e18_per_ohm_m_s": {"300 K": [0.066, 0.65, 5.8, null], "600 K": [0.062, 0.61, 5.6, null], "900 K": [0.058, 0.57, 5.4, null]}, "conductivity_over_relaxation_time_by_axis_1e18_per_ohm_m_s": {"best conducting": {"300 K": [0.089, 0.88, 7.9, null], "600 K": [0.083, 0.83, 7.6, null], "900 K": [0.078, 0.78, 7.3, null]}, "second": {"300 K": [0.055, 0.54, 4.8, null], "600 K": [0.051, 0.51, 4.7, null], "900 K": [0.048, 0.48, 4.5, null]}, "third": {"300 K": [0.054, 0.53, 4.7, null], "600 K": [0.05, 0.49, 4.5, null], "900 K": [0.047, 0.46, 4.3, null]}}, "fermi_level_above_the_conduction_band_bottom_eV": {"300 K": [-0.05, 0.02, 0.17, null], "600 K": [-0.16, -0.03, 0.15, null], "900 K": [-0.29, -0.1, 0.13, null]}, "conductivity_mass_in_electron_masses": {"300 K": [0.43, 0.43, 0.48, null], "600 K": [0.46, 0.46, 0.5, null], "900 K": [0.49, 0.49, 0.53, null]}, "seebeck_mass_in_electron_masses": {"300 K": [0.42, 0.42, 0.45, null], "600 K": [0.43, 0.44, 0.45, null], "900 K": [0.45, 0.45, 0.46, null]}, "highest_power_factor_over_relaxation_time_1e10_W_per_m_K2_s": {"300 K": 2.7, "600 K": 7.3, "900 K": 13}, "doping_at_that_power_factor_per_cm3": {"300 K": 2e+19, "600 K": 7e+19, "900 K": 1e+20}, "seebeck_coefficient_at_that_power_factor_microvolt_per_K": {"300 K": -132, "600 K": -137, "900 K": -140}, "gap_of_these_bands_eV": 2.2}, "structure": {"cell": {"a": 5.251, "b": 5.509, "c": 5.469, "beta": 94.39}, "sites": [["Y", "2e", 0, 0.2341, 0.25], ["Bi", "2f", 0.5, 0.7147, 0.25], ["O", "4g", 0.2442, 0.0593, 0.5709], ["O", "4g", 0.2529, 0.4508, 0.9779]], "relaxed_in": "r²SCAN", "starting_structure": "a calculated one, made by putting other elements into a structure from the Materials Project or the Crystallography Open Database and relaxing it with the learned potential PET-OMat"}, "ground_state": {"method": "r²SCAN", "program": "dft", "energy_above_hull_meV_per_atom": 0, "magnetic_order": "none"}, "notes_on_the_results": {"notes": ["The bands are r²SCAN's, corrected by a fit to HSE06's own levels at 66 k-points. Near the edges the fit misses a point that is left out of it by about 8 meV, on average.", "The bands have a gap of 2.20 eV, against a gap of 1.21 eV in r²SCAN with spin–orbit coupling.", "Within 0.3 eV of their bottom, the conduction bands have minima at Γ (one valley).", "A null Seebeck coefficient at one doping is where the Fermi level would lie over 0.5 eV beyond the gap, which wasn't calculated."]}, "run_times": {"this_property": ["r²SCAN+SOC single point with band energies, 5 runs (12 atoms, 60 k-points): from 7 s (bands at 7 k-points) to 20 s (bands at 105 k-points) on 16 vCPUs (AMD EPYC), summing to 67 s.", "Gaussian-process model of a hybrid's correction to the bands, 4 runs: 2 to 3 s each on 4 vCPUs (AMD EPYC), summing to 9 s.", "HSE06+SOC single point with band energies, 3 runs (12 atoms, 24 k-points, light settings): from 69 s (bands at 21 k-points) to 80 s (bands at 17 k-points) on 16 vCPUs (AMD EPYC), summing to 3.6 min.", "BoltzTraP2, band interpolation and Boltzmann transport (12 atoms, 10 bands, 194 irreducible k-points): 8 s on 4 vCPUs (AMD EPYC).", "BoltzTraP2, band interpolation and search for valleys (12 atoms, 10 bands, 194 irreducible k-points): 4 s on 4 vCPUs (AMD EPYC).", "Together these used 78 vCPU-minutes."]}}